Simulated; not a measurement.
{"formula": "BaSeS2", "space_group": "P-42_1m", "property": "piezoelectric response", "method": {"name": "r²SCAN+rVV10, from the Berry phases and stresses of strained cells, the Born charges and the vibrations at Γ, at 0 K, with the response to a field in r²SCAN", "program": "dft", "known_error": "In our tests of r²SCAN on three crystals like wurtzite, d₃₃ was 2 to 20% from the measured one, and a soft crystal's coefficients, or those whose electrons' and atoms' parts largely cancel, can be much further off."}, "notes": ["The coefficients are the independent ones of one domain, in Voigt's notation, with x along a and y in the plane of a and b. e is for a held strain, and d for a free crystal. Both change sign in the inverted crystal.", "The remaining notes are on the crystal's structure and ground state.", "The gap in r²SCAN+rVV10 is typically 20 to 30% too narrow, by our tests."], "values": {"largest_longitudinal_e_C_per_m2": 0.21, "largest_longitudinal_d_pC_per_N": 3.1, "largest_shear_d_pC_per_N": 7.5, "size_of_hydrostatic_d_pC_per_N": 0.0, "largest_longitudinal_g_mV_m_per_N": 28.9, "largest_thickness_coupling_k2_percent": 0.5, "largest_shear_thickness_coupling_k2_percent": 1.2, "largest_clamped_film_e31f_C_per_m2": 0.3, "largest_harvesting_figure_GPa": 0.85, "e_C_per_m2": {"e14": -0.13, "e36": -0.3}, "d_pC_per_N": {"d14": -4.4, "d36": -7.5}, "elastic_constants_GPa": {"C11": 73.7, "C12": 37.0, "C13": 22.0, "C33": 67.8, "C44": 29.4, "C66": 39.4}}, "structure": {"cell": {"a": 7.051, "c": 4.088}, "sites": [["Ba", "2a", 0, 0, 0], ["Se", "2c", 0, 0.5, 0.1783], ["S", "4e", 0.1855, 0.6855, 0.4838]], "relaxed_in": "r²SCAN+rVV10", "starting_structure": "a calculated one from the Open Quantum Materials Database"}, "ground_state": {"method": "r²SCAN+rVV10", "program": "dft", "energy_above_hull_meV_per_atom": 0, "magnetic_order": "none"}, "notes_on_the_results": {"notes": ["The longitudinal e is largest in size along (x, y, z) = (0.58, 0.58, 0.58), at −0.21 C/m². Of that, −0.15 comes from the electrons with the atoms held, and −0.06 from the atoms' shifts, to which the vibration at 97 cm⁻¹ (48% Ba, 41% Se and 11% S, by kinetic energy) gives −0.09.", "A plate's most nearly longitudinal thickness vibration has a coupling k² of up to 0.5%, with the plate's normal along (x, y, z) = (0.55, 0.55, 0.64). Along it, the static permittivity with the cell held is 12.0, and the stiffness against stretching is 84 GPa. A shear thickness vibration's k² is up to 1.2%, with the normal along (x, y, z) = (0.68, 0.00, 0.74). Its motion is along (x, y, z) = (0.00, 1.00, 0.00), with an e of 0.21 C/m² in size and a stiffness at zero field of 33.9 GPa. The static permittivity along that normal is 11.9.", "In a film that its substrate holds in the plane, the transverse coefficient e₃₁,f, which is the charge on its faces for a stretch in the plane, is up to 0.30 C/m² in size, with the film's normal along c. With that normal, e₃₁,f is −0.30 C/m² for a stretch along (x, y, z) = (0.71, 0.71, 0.00), against +0.30 for one across that. Of the −0.30, −0.15 comes from the electrons with the atoms held, and −0.15 from the atoms' shifts, to which the vibration at 97 cm⁻¹ (48% Ba, 41% Se and 11% S, by kinetic energy) gives −0.24. The harvesting figure e₃₁,f²/ε is up to 0.85 GPa, with the normal along c, where the film's relative permittivity is 11.6.", "In size, the largest longitudinal d is 3.1 pC/N, along (x, y, z) = (0.58, 0.58, 0.58). The largest voltage coefficient g of a plate with electrodes on its faces, which is d over the free crystal's permittivity, both along its normal, is 28.9 mV m/N, along (x, y, z) = (0.57, 0.57, 0.58). The largest shear coefficient of any cut is 7.5 pC/N in size, with the field along c, and the shear in the plane normal to the field. The crystal isn't polar, so an equal pressure on all sides gives no polarisation."]}, "run_times": {"this_property": ["r²SCAN+rVV10 finite-difference Γ-point phonons with their ground state (8 atoms, 72 k-points): 24 s on 16 vCPUs (AMD EPYC).", "r²SCAN DFPT permittivity and Born charges with their ground state (8 atoms, 72 k-points, further k-points of its own for the field's response): 41 s on 4 vCPUs (AMD EPYC).", "r²SCAN+rVV10 single point with Berry-phase polarisation, 5 runs (8 atoms, 200 k-points): 15 to 25 s each on 4 vCPUs (AMD EPYC), summing to 95 s.", "Together these used 15 vCPU-minutes."]}}